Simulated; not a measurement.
{"title": "A matched pair for the selective deposition of HfO₂: HfCp₂Cl₂, with no inhibitor, on Cu(111) and on hydroxylated Si₃N₄", "precursor": "HfCp₂Cl₂ [dichlorobis(cyclopentadienyl)hafnium]", "series": ["Selective deposition: each precursor, with no inhibitor, on two surfaces. The first is bare Cu(111), and the second is β-Si₃N₄(0001) with 6.0 OH and 6.0 NH per nm²", "Selective deposition: HfCp₂Cl₂ [dichlorobis(cyclopentadienyl)hafnium], with no inhibitor, on two surfaces. The first is bare Cu(111), and the second is each member in turn"], "method": "Plane-wave PAW DFT, on periodic slabs. Learned potentials quenched any glass and proposed the poses and paths, and r²SCAN+rVV10 refined the lowest, so it gives the structures, bond lengths and charges. The other functionals' energies are single points on those structures, with hybrids only where the slab has a gap. A lower pose or path may exist, and only a few sorts of first reaction were searched.", "known_errors": "Such calculations failed our test of whether they predict a measured selectivity. A kinetic rule, which we fixed beforehand, turned their energies into a call of growth on one surface, on the other, or with no selectivity. It was right for 22 of 50 published cases (44%), where always saying “no selectivity” is right for 25. Of the 25 selective cases it got 6 and had 3 backwards, and it called 9 of the other 25 selective. Where all the functionals agreed it was right for 19 of 38. On 24 further cases it got 11, as does that same guess. This tests the slabs, the energies and that rule together, and says nothing of any one energy's accuracy. The simpler comparisons of rates that are given here weren't tested themselves, and neither they nor the methods' agreement should be read as a forecast of whether or where a film grows. Each surface is one small, ideal patch, which is taken to stay as it is. A rate is that of the most reactive site that was found, however scarce, so a face with few such sites can seem as reactive as one with many. Steps, grain boundaries, dirt, later reactions, the precursor's decomposition in the gas and the growth of nuclei are left out, so a ratio of first steps' rates isn't a film's selectivity. This method's transition states missed our check against measurements: r²SCAN+rVV10 put 18 of 19, mostly of small molecules on silicon and metals, lower against the gas than experiments do, and was off by 0.38 eV on average (76% of their mean size, or 3.7 decades in a rate at 250 °C), and rev-vdW-DF2 by 0.30 eV (59%). A second check judged r²SCAN+rVV10's mean errors by pass marks that we fixed beforehand. Its measurements are mostly of small molecules, and its desorptions mostly of weakly bound ones, near 200 K. The 55 free-energy barriers to desorption from metals were 22% off, mostly too high, which passes, but is no better than guessing one value for all (rev-vdW-DF2 was 30% off, mostly too low, and misses). Without Au and Ag r²SCAN+rVV10's error is 32%, which would miss. The 31 on bare oxides and graphite were 18% off, which passes (rev-vdW-DF2 was 29% off, and misses). The 20 prefactors of desorption were 1.5 decades off, mostly too high, which only just passes, but is no better than guessing one value for all. The 16 free-energy barriers to a first reaction on metals were 26% off, mostly too low, which misses (rev-vdW-DF2 was 26% off, mostly too low, and misses). The 14 free-energy barriers to a layer's decomposition on metals were 51% off, mostly too high, which misses, and is no better than guessing one value for all (rev-vdW-DF2 was 50% off, and misses). The worst was four times too high, in a perfect layer that left its fragments no free site, and 3 more layers gave no value. The 10 chances that a precursor reacts at a collision were 4.2 decades off, too high in 8, which misses, and is no better than guessing one value for all (rev-vdW-DF2 was 4.0 decades off, too high in 8, and misses). About half of those references are our estimates from the dose that saturates a face, whereas the calculation is for its best site. The 12 chances that H₂ or CH₄ reacts at a collision with a metal were 1.6 decades off, too high in 12, which passes (rev-vdW-DF2 was 1.0 decades off, too high in 10, and passes). The 43 full layers' densities were 27% off, which misses. On metals the outcome was right for 42 of 43 molecules that react on heating, and 18 of 27 that leave whole, which misses. Another 5 of its slowest cases hadn't ended. No rate was checked for a precursor of Mo, Ru or Hf, on a native oxide, or for any precursor on a layer. The hydroxylated Si₃N₄ slab isn't in its lowest form. The values here count from the slab as it was prepared, unless they say otherwise.", "definitions": "Energies are electronic ones, in eV, with no zero-point term. A binding energy, a top and a reaction energy count from the surface and the molecule apart, and are negative where they lie lower. A reaction's top is its highest saddle, or what stands in for one, and its products may lie higher still. Its barrier is that top above the whole molecule's bound state, as it's given. No barrier was searched between that state and the gas or a path's start, so the desorption barrier is taken as the binding's size. A reaction's values are those of the site where its path was followed, and its product may lie lower at another. A table of the fastest reaction's rates takes each method's own fastest at each temperature. A star marks what is bound to the surface, and ·H a molecule or ligand that has taken up a hydrogen.", "rates": {"about": "Rates are by transition-state theory, from each named method's energies on r²SCAN+rVV10's structures, with a value for each temperature. The spread is the range of the methods' logarithms. rev-vdW-DF2 and optB88-vdW are close kin, so their agreement shows little. Gases are ideal, with their translation, rigid rotation, symmetry number and spin. Calculated vibrations are r²SCAN+rVV10's harmonic ones, of the whole molecule and of the surface's light atoms that it engages. A small imaginary one counts as real, and any under 50 cm⁻¹ is raised to that. Estimated vibrations come from a rule of ours, which turns a gas's rigid motions into soft vibrations and is fitted to calculated ones, so their prefactors are only typical ones. On 919 calculated states, most of them outside that fit, it misses the free energy's thermal part by 12% on average (about 13-fold in a rate at 280 °C), and by far more with bulky ligands, so it's shifted to match a like calculated state where there is one. Every site is taken to cover 0.2 nm², to match the calculated one, to ignore its neighbours and to trap each molecule that strikes it while it's empty. Desorption follows from that by detailed balance. “At once” marks a constant over kT/h, about 10¹³ s⁻¹, where this theory fails and no spread is given. A reaction's rate is how fast an unreacted site is converted for good, if that were its only reaction. A product can fall back until its by-product leaves, or until a further step uses it up, which is assumed to take a second. Only the time that a site spends unreacted is counted, so a rate can exceed that step's. An H atom that splits off an arriving molecule on a metal is assumed not to return. The rate includes the wait for a molecule, so it can't exceed the collisions, and methods that all reach that limit may still differ on the barrier. Tunnelling, other conformers and a weakly bound molecule's free gliding are left out, so the spread isn't the whole error. These are single steps on an ideal face, and not rates of growth.", "celsius": [150, 250, 350], "pressures_Pa": {"precursor": 10}}, "surfaces": {"Cu(111)": {"is": "bare Cu(111)", "work_function_eV": {"r²SCAN+rVV10": 4.93}}, "hydroxylated Si₃N₄": {"is": "β-Si₃N₄(0001) with 6.0 OH and 6.0 NH per nm²", "note": "The crystal's own narrow channels run straight through the slab, to its held back. Its lowest empty level lies at its back.", "slab's_band_edges_from_the_vacuum_eV": {"r²SCAN+rVV10": {"highest_filled": -6.61, "lowest_empty": -1.92}, "HSE06-D3(BJ)": {"highest_filled": -7.25, "lowest_empty": -2.17}}}}, "precursor_on_the_clean_surfaces": {"Cu(111)": {"cell": "0.88 nm², 64 atoms before the gas, 4×4 k-points and 510 eV", "whole_molecule": {"held_by": "1 bond between its Cl and the face's Cu", "shortest_distances_Å": {"its Cl to the face's Cu": 2.51}, "bader_charge_of_the_bound_molecule_e": -0.02, "binding_energy_eV": {"r²SCAN+rVV10": -1.0, "rev-vdW-DF2": -0.75, "optB88-vdW": -0.94, "spread": "0.25 eV (25%)"}, "vibrations": "calculated", "desorption": {"log10_prefactor_per_second_at_250_C": 17.2, "log10_rate_constant_per_second": {"r²SCAN+rVV10": [6.4, 8.5, 9.9], "rev-vdW-DF2": [9.3, 10.9, 11.9], "optB88-vdW": [7.2, 9.1, 10.4], "spread": [2.9, 2.4, 2.0]}}}, "fastest_reaction_by_r²SCAN+rVV10_at_250_C": {"equation": "HfCp₂Cl₂ → C₁₀H₉Cl₂Hf* + H*, by C–H scission", "doubts": ["Some of these results are doubtful; see the notes after them."], "sort": "scission of one of its C–H bonds", "lengths_at_its_top_Å": {"C–H, parting": 1.64}, "bader_charge_of_the_gas's_atoms_at_its_end_e": -0.86, "barrier_eV": {"r²SCAN+rVV10": 1.09, "rev-vdW-DF2": 1.4, "optB88-vdW": 1.6, "spread": "0.51 eV (47%)"}, "top_eV": {"r²SCAN+rVV10": 0.1, "rev-vdW-DF2": 0.65, "optB88-vdW": 0.67, "spread": "0.57 eV (570%)"}, "reaction_energy_eV": {"r²SCAN+rVV10": -0.9, "rev-vdW-DF2": -0.19, "optB88-vdW": -0.17, "spread": "0.73 eV (81%)"}, "vibrations": "calculated", "log10_prefactor_per_second_at_250_C": 12.1, "notes_on_the_results": {"doubts": ["By r²SCAN+rVV10 at 250 °C its H could return within a second, so its rate holds only if that H is carried off."]}}, "log10_rate_of_the_fastest_reaction_per_site_per_second": {"r²SCAN+rVV10": [1.0, -1.3, -1.3], "rev-vdW-DF2": [-6.1, -6.7, -5.8], "optB88-vdW": [-5.1, -6.6, -5.9], "spread": [7.1, 5.4, 4.6]}, "other_reactions": [{"equation": "HfCp₂Cl₂ → Hf(C₅H₅)₂Cl* + Cl*", "r²SCAN+rVV10": {"top_eV": -0.71, "reaction_energy_eV": -0.88}, "notes_on_the_results": {"doubts": ["At 250 °C its product mostly falls back."]}}, {"equation": "HfCp₂Cl₂ → Hf(C₅H₅)Cl₂* + C₅H₅*", "doubts": ["Some of these results are doubtful; see the notes after them."], "r²SCAN+rVV10": {"top_eV": -0.19, "reaction_energy_eV": -1.23}, "notes_on_the_results": {"doubts": ["At 250 °C its product mostly falls back.", "A stretch of its way has no located saddle, and a higher one may lie there.", "One of its bonds parts where no saddle was located, so its saddle is that of another stage.", "On its path the molecule comes near its periodic image, so the values include that contact."]}}]}, "hydroxylated Si₃N₄": {"cell": "1.50 nm², 150 atoms before the gas, 1×1 k-points and 540 eV", "whole_molecule": {"held_by": "2 hydrogen bonds between its Cl and the face's H", "shortest_distances_Å": {"its Cl to the face's H": 2.28}, "bader_charge_of_the_bound_molecule_e": 0.06, "binding_energy_eV": {"r²SCAN+rVV10": -0.78, "rev-vdW-DF2": -0.65, "optB88-vdW": -0.89, "HSE06-D3(BJ)": -0.89, "ωB97M-V": -0.9, "spread": "0.25 eV (32%)"}, "vibrations": "calculated", "desorption": {"log10_prefactor_per_second_at_250_C": 17.8, "log10_rate_constant_per_second": {"r²SCAN+rVV10": [9.8, 11.3, 12.3], "rev-vdW-DF2": [11.4, 12.6, "at once"], "optB88-vdW": [8.5, 10.3, 11.5], "HSE06-D3(BJ)": [8.5, 10.3, 11.5], "ωB97M-V": [8.3, 10.2, 11.4], "spread": [3.1, 2.4, null]}}}, "fastest_reaction_by_r²SCAN+rVV10_at_250_C": {"equation": "O–H* + HfCp₂Cl₂ → O–Hf(C₅H₅)₂Cl* + HCl", "doubts": ["Some of these results are doubtful; see the notes after them."], "sort": "exchange of its Cl with the face's O–H", "lengths_at_its_top_Å": {"O–H, parting": 2.32, "H–Cl, forming": 1.29, "Hf–O, forming": 2.05}, "barrier_eV": {"r²SCAN+rVV10": 0.84, "rev-vdW-DF2": 0.87, "optB88-vdW": 0.79, "HSE06-D3(BJ)": 0.86, "ωB97M-V": 0.78, "spread": "0.09 eV (11%)"}, "top_eV": {"r²SCAN+rVV10": 0.06, "rev-vdW-DF2": 0.22, "optB88-vdW": -0.1, "HSE06-D3(BJ)": -0.02, "ωB97M-V": -0.13, "spread": "0.35 eV"}, "reaction_energy_with_the_by_product_in_the_gas_eV": {"r²SCAN+rVV10": 0.11, "rev-vdW-DF2": 0.18, "optB88-vdW": -0.05, "HSE06-D3(BJ)": 0.0, "ωB97M-V": -0.04, "spread": "0.23 eV (209%)"}, "the_same_with_the_product_settled_to_a_lower_form_which_the_rates_do_not_use_eV": {"r²SCAN+rVV10": -0.3, "rev-vdW-DF2": -0.19, "optB88-vdW": -0.46, "HSE06-D3(BJ)": -0.42, "ωB97M-V": -0.49, "spread": "0.30 eV (100%)"}, "desorption_barrier_of_the_by_product_eV": {"r²SCAN+rVV10": 0.36, "rev-vdW-DF2": 0.35, "optB88-vdW": 0.39, "HSE06-D3(BJ)": 0.4, "ωB97M-V": 0.32, "spread": "0.08 eV (22%)"}, "vibrations": "calculated", "log10_prefactor_per_second_at_250_C": 12.9, "notes_on_the_results": {"doubts": ["Its saddle is very loose, or another motion's."]}}, "log10_rate_of_the_fastest_reaction_per_site_per_second": {"r²SCAN+rVV10": [-2.0, -1.8, -1.7], "rev-vdW-DF2": [-3.9, -3.3, -3.0], "optB88-vdW": [-0.1, -0.3, -0.4], "HSE06-D3(BJ)": [-1.0, -1.0, -1.0], "ωB97M-V": [0.2, 0.0, -0.2], "spread": [4.1, 3.3, 2.8]}, "other_reactions": [{"equation": "O–H* + HfCp₂Cl₂ → O–Hf(C₅H₅)Cl₂* + CpH", "r²SCAN+rVV10": {"top_eV": 0.86, "reaction_energy_with_the_by_product_in_the_gas_eV": -0.45}}]}}, "comparison": {"about": "These are calculated steps on ideal slabs, and no forecast of whether or where a film grows, even where the methods agree. A rule that we built on such steps called 22 of 50 published cases of selective deposition rightly (44%), where always saying “no selectivity” gets 25. What follows comes from the same states as the rates above. The precursor's uptake is how often an empty site gains it for at least a second. Where the bound molecule stays that long, every collision is assumed to count, less any that a calculated saddle before that state turns back. Otherwise it's the collisions times the chance of its likeliest reaction that leaves its central atom there. It has a range where a product can fall back or carry that atom off, or where the whole molecule, if it ignored its neighbours, would fill most sites but leaves within a second, as the further step that uses that state up takes a second or no time. Where r²SCAN+rVV10 has a by-product leave within that second, its calculated exit is the further step, and gives no range.", "log10_of_the_precursor's_uptake_on_Cu(111)_over_that_on_hydroxylated Si₃N₄": {"r²SCAN+rVV10": ["3.0 to 6.1", "0.5 to 5.9", "0.4 to 5.5"], "rev-vdW-DF2": ["-2.2 to 4.7", "-3.3 to 3.8", "-2.8 to 3.1"], "optB88-vdW": ["-5.1 to 2.2", "-6.4 to 1.7", "-5.5 to 1.4"], "spread": [8.1, 6.9, 5.9]}, "at_250_C": "By r²SCAN+rVV10, on Cu(111) the precursor is taken up by reacting (HfCp₂Cl₂ → C₁₀H₉Cl₂Hf* + H*, by C–H scission), at about 10^-1 s⁻¹, or at about 10^4 s⁻¹ if the product of another path (HfCp₂Cl₂ → Hf(C₅H₅)₂Cl* + Cl*), which can fall back, is used up at once. On Cu(111) that holds only if the H that it loses doesn't return, which is unlikely unless it reacts further, as the step is uphill in free energy even with that H gone as H₂. On hydroxylated Si₃N₄ the precursor is taken up by reacting (O–H* + HfCp₂Cl₂ → O–Hf(C₅H₅)₂Cl* + HCl), at about 10^-2 s⁻¹. On hydroxylated Si₃N₄ that reaction may have an easier way than the one that is given, so the rate may be too low. Its calculated uptake is left undecided between the two by all 3 methods."}, "run_times": {"about": "Measured hours of all the calculations that this pair draws on, most of which other records share. A card is a GPU.", "programs": ["dft", "dft", "PET-MAD-S 1.6.0", "dft-python", "simple-dftd3 1.7"], "r²SCAN+rVV10": {"core_hours": 907.38}, "rev-vdW-DF2": {"core_hours": 36.22}, "optB88-vdW": {"core_hours": 33.4}, "HSE06-D3(BJ)": {"core_hours": 16.01, "card_hours": 0.01}, "ωB97M-V": {"core_hours": 100.85, "card_hours": 0.01}, "searches, and other runs": {"core_hours": 457.8, "card_hours": 0.19}}}